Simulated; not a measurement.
{"material": "amorphous PTaO₅ on monolayer WSe₂", "family": "amorphous insulators on monolayer channels", "design": {"channel": "WSe2", "host": "P", "guest": "Ta", "share": 0.5, "nitrogen": 0}, "what": "one cell of amorphous PTaO₅", "formula": "Ta15O75P15", "method": "Quenched from the melt with the learned potential PET-MAD, which also gave the vibrations, and relaxed with its cell in r²SCAN (our DFT code). The gap with vibrations is from one snapshot, so its difference from the gap at rest is noisy. A gap is at Γ. It passes over one filled level for every 20 anions, and up to as many empty ones that are spread over fewer than ten atoms. The optical permittivity is from r²SCAN in VASP.", "check_against_measurements": {"summary": "This method failed its check, against 20 barriers for holes by photoemission on MoS₂ and WS₂ of one or more layers. A change of insulator was 1.31 eV off (root mean square), where 0.5 was allowed and predicting no change gives 1.28. The values were 1.0 eV off, and the worst, one each of TiO₂ and ZnO, 2.5 eV. Three changes of channel on silica were 0.95 eV off, against 0.57. Six conduction edges by internal photoemission were from 0.4 eV too low to 1.4 eV too high. These figures are from before hydrogen was tethered to the anions in the melt. The channel's gap, which the barrier for electrons subtracts, is unchecked, as are the density, the permittivity and the bonds.", "properties": {}}, "caveats": ["By our own rule, a cell is partly crystallised if its cations' strongest Bragg peak is over half a perfect crystal's. Glassy ones have 0.15 to 0.4 of it, and some lie between.", "The hybrid's gaps of these glasses can miss those of real films by about 2 eV either way. Silica's is 9.9 eV against a measured 8.9 (Afanas'ev and Stesmans, 2000)."], "quench_ps": 14.4, "partly_crystallised": false, "density_g_cm3": 4.377, "optical_permittivity_zz": 2.956, "gap_ev": {"r2scan": 3.458, "hse06": 4.591, "dielectric_dependent_pbe0": 6.216, "dielectric_dependent_pbe0_with_vibrations": 5.67}, "cations": {"P": {"anions_around": 4.0, "median_bond_angstrom": 1.544}, "Ta": {"anions_around": 5.733, "median_bond_angstrom": 1.978}}, "largest_force_left_ev_angstrom": 0.042, "structure_from_learned_potential": {"lattice_angstrom": [[11.93, 0.0, 0.0], [0.0, 11.93, 0.0], [0.0, 0.0, 11.93]], "sites_fractional": [["P", 0.4634, 0.4037, 0.0372], ["O", 0.5907, 0.3298, 0.4625], ["O", 0.5565, 0.0449, 0.087], ["P", 0.7496, 0.2347, 0.1436], ["O", 0.274, 0.8513, 0.4027], ["O", 0.1758, 0.7019, 0.248], ["O", 0.2455, 0.8209, 0.8164], ["O", 0.2863, 0.5561, 0.8729], ["O", 0.4611, 0.8878, 0.1913], ["O", 0.1145, 0.2908, 0.4687], ["O", 0.7548, 0.3687, 0.1388], ["O", 0.1859, 0.8902, 0.5923], ["O", 0.9679, 0.7989, 0.3873], ["O", 0.1919, 0.1001, 0.5365], ["Ta", 0.8484, 0.1677, 0.3391], ["P", 0.098, 0.1553, 0.939], ["O", 0.8185, 0.8018, 0.0022], ["O", 0.4616, 0.3641, 0.1525], ["P", 0.6351, 0.4395, 0.437], ["Ta", 0.1296, 0.8159, 0.3461], ["O", 0.8245, 0.9088, 0.5344], ["P", 0.1229, 0.9919, 0.5486], ["Ta", 0.3668, 0.1706, 0.8775], ["O", 0.7847, 0.7785, 0.2385], ["O", 0.8284, 0.0022, 0.3241], ["O", 0.1167, 0.6553, 0.7771], ["O", 0.3828, 0.4732, 0.6815], ["Ta", 0.8271, 0.6903, 0.1173], ["O", 0.7036, 0.7353, 0.8263], ["O", 0.5718, 0.9053, 0.8275], ["O", 0.1302, 0.6924, 0.4709], ["O", 0.537, 0.1475, 0.9011], ["Ta", 0.8014, 0.6235, 0.5564], ["P", 0.3431, 0.621, 0.9697], ["O", 0.7504, 0.7199, 0.4529], ["O", 0.7728, 0.4565, 0.8874], ["O", 0.2509, 0.6573, 0.0497], ["O", 0.6639, 0.2168, 0.0454], ["O", 0.4041, 0.877, 0.647], ["Ta", 0.2184, 0.049, 0.0962], ["P", 0.3308, 0.3542, 0.675], ["O", 0.714, 0.0394, 0.9482], ["P", 0.6784, 0.5094, 0.9432], ["Ta", 0.1354, 0.7667, 0.1041], ["Ta", 0.1507, 0.1564, 0.3781], ["O", 0.2895, 0.6705, 0.642], ["O", 0.8396, 0.5431, 0.2134], ["P", 0.6156, 0.1084, 0.9903], ["O", 0.0144, 0.0042, 0.6163], ["O", 0.4233, 0.6964, 0.4662], ["Ta", 0.4194, 0.8668, 0.8212], ["Ta", 0.3229, 0.7933, 0.5478], ["P", 0.0798, 0.5748, 0.4824], ["Ta", 0.7138, 0.8772, 0.9064], ["O", 0.3884, 0.2581, 0.7347], ["O", 0.6153, 0.8523, 0.0403], ["O", 0.9806, 0.6946, 0.1173], ["O", 0.2138, 0.3827, 0.7271], ["O", 0.8268, 0.1791, 0.4808], ["O", 0.1143, 0.5001, 0.3836], ["O", 0.5901, 0.4265, 0.9956], ["O", 0.3198, 0.3243, 0.5501], ["O", 0.0104, 0.1644, 0.319], ["O", 0.0392, 0.8456, 0.7598], ["O", 0.9955, 0.1919, 0.8848], ["O", 0.0768, 0.881, 0.2116], ["O", 0.5919, 0.5673, 0.8538], ["O", 0.2099, 0.1961, 0.8728], ["Ta", 0.2323, 0.3855, 0.4256], ["O", 0.8152, 0.9289, 0.784], ["O", 0.4663, 0.6175, 0.2701], ["O", 0.091, 0.9779, 0.4216], ["O", 0.7411, 0.4813, 0.5021], ["O", 0.3699, 0.0253, 0.8128], ["O", 0.217, 0.0757, 0.253], ["O", 0.5512, 0.5408, 0.4521], ["O", 0.8631, 0.3524, 0.3167], ["O", 0.3419, 0.1154, 0.0309], ["O", 0.4074, 0.3318, 0.9468], ["O", 0.6763, 0.4575, 0.309], ["O", 0.6998, 0.2024, 0.2577], ["O", 0.6772, 0.6144, 0.6638], ["O", 0.1239, 0.026, 0.9556], ["P", 0.7916, 0.4321, 0.2504], ["Ta", 0.2314, 0.5496, 0.7219], ["O", 0.2326, 0.8895, 0.08], ["O", 0.9519, 0.5771, 0.4994], ["O", 0.1257, 0.1862, 0.0657], ["O", 0.4163, 0.5317, 0.0294], ["P", 0.508, 0.9138, 0.082], ["O", 0.4124, 0.716, 0.9247], ["Ta", 0.9064, 0.8856, 0.6695], ["P", 0.6158, 0.6627, 0.7666], ["O", 0.0848, 0.7728, 0.9456], ["P", 0.4435, 0.5926, 0.3871], ["O", 0.8784, 0.7289, 0.6519], ["O", 0.7095, 0.5994, 0.0332], ["O", 0.8611, 0.1817, 0.1339], ["O", 0.4272, 0.9152, 0.9815], ["P", 0.1255, 0.7775, 0.8249], ["O", 0.2585, 0.2755, 0.3219], ["O", 0.1351, 0.5174, 0.5847], ["O", 0.5094, 0.7204, 0.7367], ["Ta", 0.8287, 0.8566, 0.3792], ["O", 0.3462, 0.5079, 0.4108]]}, "structure_after_r2scan": {"lattice_angstrom": [[11.813, -0.419, 0.093], [-0.419, 11.674, 0.255], [0.093, 0.255, 12.068]], "sites_fractional": [["P", 0.4478, 0.3915, 0.0392], ["O", 0.5696, 0.3161, 0.4722], ["O", 0.5627, 0.041, 0.0856], ["P", 0.7533, 0.2416, 0.146], ["O", 0.2853, 0.8512, 0.3985], ["O", 0.1714, 0.7024, 0.2456], ["O", 0.2489, 0.8102, 0.8107], ["O", 0.275, 0.5534, 0.8731], ["O", 0.4573, 0.8678, 0.1803], ["O", 0.1123, 0.2847, 0.4748], ["O", 0.7481, 0.3779, 0.149], ["O", 0.2059, 0.8916, 0.5899], ["O", 0.9693, 0.8017, 0.3569], ["O", 0.2196, 0.1038, 0.5201], ["Ta", 0.8509, 0.1704, 0.3395], ["P", 0.0904, 0.1459, 0.9436], ["O", 0.8217, 0.815, 0.9968], ["O", 0.4332, 0.3395, 0.1501], ["P", 0.6226, 0.4301, 0.4485], ["Ta", 0.1403, 0.8194, 0.3393], ["O", 0.8505, 0.9058, 0.5265], ["P", 0.1452, 0.9921, 0.5435], ["Ta", 0.3638, 0.1641, 0.8777], ["O", 0.7713, 0.7849, 0.2357], ["O", 0.8268, 0.0037, 0.3196], ["O", 0.1103, 0.6452, 0.7643], ["O", 0.3838, 0.4807, 0.6863], ["Ta", 0.8194, 0.704, 0.118], ["O", 0.7038, 0.7392, 0.8261], ["O", 0.5804, 0.9107, 0.8196], ["O", 0.1158, 0.6999, 0.4723], ["O", 0.5382, 0.1552, 0.9046], ["Ta", 0.7944, 0.6165, 0.5682], ["P", 0.3347, 0.6118, 0.9712], ["O", 0.7517, 0.7132, 0.4595], ["O", 0.7641, 0.4606, 0.8978], ["O", 0.2441, 0.6405, 0.0551], ["O", 0.6741, 0.2228, 0.0443], ["O", 0.4225, 0.885, 0.6437], ["Ta", 0.2031, 0.038, 0.104], ["P", 0.33, 0.3572, 0.6736], ["O", 0.7179, 0.0519, 0.9401], ["P", 0.6704, 0.5105, 0.9531], ["Ta", 0.1407, 0.76, 0.0951], ["Ta", 0.158, 0.1644, 0.3717], ["O", 0.2928, 0.6721, 0.6331], ["O", 0.8342, 0.5559, 0.2228], ["P", 0.6206, 0.1145, 0.9874], ["O", 0.0405, 0.0072, 0.6165], ["O", 0.4493, 0.7117, 0.4663], ["Ta", 0.424, 0.8673, 0.819], ["Ta", 0.3431, 0.8007, 0.5444], ["P", 0.0698, 0.5748, 0.4875], ["Ta", 0.7201, 0.8884, 0.8977], ["O", 0.385, 0.259, 0.7309], ["O", 0.6178, 0.851, 0.0321], ["O", 0.9752, 0.7185, 0.1231], ["O", 0.2098, 0.376, 0.7248], ["O", 0.828, 0.1688, 0.4799], ["O", 0.0998, 0.5054, 0.3876], ["O", 0.5799, 0.4225, 0.012], ["O", 0.3189, 0.3395, 0.5491], ["O", 0.0144, 0.1661, 0.3173], ["O", 0.0429, 0.8405, 0.7626], ["O", 0.9902, 0.1895, 0.8938], ["O", 0.1108, 0.9019, 0.2019], ["O", 0.5831, 0.5649, 0.8657], ["O", 0.2043, 0.1765, 0.8685], ["Ta", 0.2221, 0.4003, 0.4319], ["O", 0.8252, 0.9399, 0.773], ["O", 0.4927, 0.6274, 0.2773], ["O", 0.1018, 0.974, 0.4227], ["O", 0.728, 0.4696, 0.5166], ["O", 0.3735, 0.0226, 0.8072], ["O", 0.2276, 0.0921, 0.2503], ["O", 0.5432, 0.5323, 0.4625], ["O", 0.858, 0.3589, 0.3231], ["O", 0.334, 0.1001, 0.0257], ["O", 0.3991, 0.3268, 0.941], ["O", 0.6692, 0.4523, 0.3219], ["O", 0.7, 0.1921, 0.2558], ["O", 0.6669, 0.6085, 0.6739], ["O", 0.096, 0.0135, 0.9726], ["P", 0.7847, 0.4382, 0.2598], ["Ta", 0.2286, 0.5459, 0.7205], ["O", 0.2383, 0.8826, 0.0514], ["O", 0.9426, 0.5663, 0.5145], ["O", 0.1305, 0.1821, 0.0635], ["O", 0.4027, 0.5193, 0.0308], ["P", 0.5105, 0.9062, 0.0748], ["O", 0.4105, 0.7133, 0.93], ["Ta", 0.9182, 0.8878, 0.6664], ["P", 0.611, 0.6623, 0.7734], ["O", 0.0856, 0.7433, 0.9402], ["P", 0.4548, 0.6044, 0.3915], ["O", 0.8764, 0.7267, 0.6553], ["O", 0.7047, 0.6028, 0.038], ["O", 0.8697, 0.2052, 0.1352], ["O", 0.4349, 0.9159, 0.9731], ["P", 0.1253, 0.7639, 0.82], ["O", 0.254, 0.3036, 0.3209], ["O", 0.1346, 0.5134, 0.5814], ["O", 0.5053, 0.7171, 0.7424], ["Ta", 0.8309, 0.8536, 0.3741], ["O", 0.3385, 0.5342, 0.411]]}, "run_times": ["r²SCAN and HSE06 on the channel in our DFT code, 2 runs (3 to 12 atoms): 24 to 45 s each on 16 vCPUs (AMD EPYC, Intel Xeon).", "melt, quench and vibrations of the glass with PET-MAD, 6 runs (105 atoms): 805 to 1,474 s each on 4 vCPUs (AMD EPYC, Intel Xeon).", "r²SCAN relaxation of the glass in our DFT code, 6 runs (105 atoms): 225 to 546 s each on 16 vCPUs (AMD EPYC, Intel Xeon).", "levels of the glass in our DFT code, once with HSE06 and twice with dielectric-dependent PBE0, 6 runs (105 atoms): 241 to 330 s each on 16 vCPUs (AMD EPYC).", "melt and quench of the film with PET-MAD, 16 runs (138 atoms): 1,509 to 2,746 s each on 4 vCPUs (AMD EPYC).", "relaxation of the sheet on the film with PET-MAD and D3, 16 runs (174 atoms): 357 to 805 s each on 4 vCPUs (AMD EPYC, Intel Xeon).", "r²SCAN+rVV10 relaxation of the stack in our DFT code, 16 runs (174 atoms): 94 to 498 s each on 16 vCPUs (AMD EPYC, Intel Xeon)."]}